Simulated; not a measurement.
{"formula": "RbCl", "space_group": "Fm-3m", "property": "the optical frequencies, with the atoms that move in each", "method": {"name": "lattice dynamics at Γ, starting from the crystal as relaxed in r²SCAN+D4", "program": "our DFT code", "run_in": "r²SCAN+D4", "as_run": ["Our DFT code calculated the vibrations at Γ from displacements in r²SCAN+D4, for the relaxed crystal."], "in_general": "The harmonic frequencies at the zone centre of the primitive cell are calculated in the ground state's own method and magnetic order, for a metal or an insulator. They leave out the longitudinal shift, anharmonicity and the rest of the zone, so they can't show that a crystal is stable. Against 15 or more crystals' measurements, r²SCAN's and HSE06's highest frequency was typically 2 or 3% off, more if soft. Our DFT code gives the force constants, or VASP the forces on displaced atoms, from which our own scripts take them. The scripts impose the crystal's symmetry and the acoustic sum rule, and find the modes."}, "notes": ["Our DFT code calculated the vibrations at Γ from displacements in r²SCAN+D4, for the relaxed crystal."], "values": {"lowest_optical_vibration_at_Γ_in_cm⁻¹": 121, "highest_vibration_at_Γ_without_the_longitudinal_shift_in_cm⁻¹": 121}, "structure": {"cell": {"a": 6.59}, "sites": [["Rb", "4a", 0, 0, 0], ["Cl", "4b", 0.5, 0.5, 0.5]], "relaxed_in": "r²SCAN+D4", "starting_structure": "a measured one from the Crystallography Open Database"}, "notes_on_the_results": {"notes": ["Optical vibrations at Γ in cm⁻¹: 121 (×3). Its kinetic energy is 71% Cl and 29% Rb. In a polar crystal these are the transverse frequencies.", "Each element's frequency in cm⁻¹, if one of its atoms moved in every primitive cell, all in step, with the other atoms held, as a root mean square over sites and directions: Rb 65 and Cl 101. The root mean square of all the frequencies at Γ, with the three acoustic ones as zero, is 85 cm⁻¹."]}, "run_times": {"this_calculation": ["Our DFT code, r²SCAN+D4 finite-difference Γ-point phonons with their ground state (2 atoms, 5×5×5 k-mesh): 22 s on 4 vCPUs (Intel Xeon)."]}}